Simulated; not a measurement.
{"material": "amorphous Sn₀.₇La₀.₃O₁.₈₅ on GaN", "family": "amorphous insulators on GaN and silicon carbide", "design": {"channel": "GaN", "host": "Sn", "guest": "La", "share": 0.3, "nitrogen": 0}, "what": "one periodic stack of amorphous Sn₀.₇La₀.₃O₁.₈₅ and GaN(0001), with two interfaces", "formula": "Ga120La12Sn28H18N120O83", "method": "Quenched from the melt with the learned potential PET-MAD, and partly relaxed in r²SCAN with the channel's inner planes held. The barriers use this stack's line-up, HSE06 edges for the channel, and dielectric-dependent PBE0 edges for the vibrating glass. The channel is two mirrored halves, whose backs are capped with hydrogen and face each other across a gap.", "check_against_measurements": {"summary": "Barriers for holes were compared with 18 photoemission values from three groups, mostly of simple oxides on GaN. A change of insulator within one group's values was 0.63 eV off, against 1.03 eV for predicting no change, but among the metal oxides alone it was hardly better than predicting no change. Barriers for electrons failed the same check (1.6 eV off, no better than no change), and oxynitrides, the interface's own dipole and the other properties are unchecked.", "properties": {"barrier for holes": {"bar": "missed, with an error in a change of 0.63 eV, where 0.5 was allowed and predicting no change gives 1.03", "least_change_taken_as_resolved": "0.65 eV"}}, "failed": {"barrier for electrons": "an error in a change of 1.63 eV, against a bar of 0.50 and 1.60 for predicting no change"}}, "known_limit": "Against 12 measured cases on GaN and SiC, ten of this method's conduction edges were within about 0.8 eV, as often high as low. MgO's was about 3 eV too low, and that of an oxide of Al and Ti 1.5 eV too high. So a change in the barrier for electrons between insulators was no better than predicting none.", "caveats": ["By our own rule, a cell is partly crystallised if its cations' strongest Bragg peak is over half a perfect crystal's. Glassy ones have 0.15 to 0.4 of it, and some lie between.", "The hybrid's gaps of these glasses can miss those of real films by about 2 eV either way. Silica's is 9.9 eV against a measured 8.9 (Afanas'ev and Stesmans, 2000), and MgO's barriers on GaN are 2.3 eV for holes and 0.1 for electrons, against a measured 1.2 and 2.8 (Supardan and colleagues, 2019)."], "quench_ps": 13.8, "partly_crystallised": false, "strongest_bragg_peak_of_the_cations": 0.342, "barriers_ev": {"electrons": -0.795, "holes": 1.487}, "r2scan_gap_at_one_k_point_ev": 1.627, "largest_force_left_ev_angstrom": 0.068, "structure_from_learned_potential": {"lattice_angstrom": [[9.567, 5.524, 0.0], [-9.567, 5.524, 0.0], [0.0, 0.0, 47.645]], "sites_fractional": [["Ga", 0.9941, 0.4946, 0.5903], ["Ga", 0.1607, 0.8276, 0.5882], ["Ga", 0.9972, 0.9973, 0.5898], ["Ga", 0.157, 0.3274, 0.5873], ["Ga", 0.3276, 0.6634, 0.5905], ["Ga", 0.3288, 0.1633, 0.5884], ["Ga", 0.4953, 0.5003, 0.5872], ["Ga", 0.663, 0.8369, 0.586], ["Ga", 0.4965, 0.9986, 0.5889], ["Ga", 0.6605, 0.3311, 0.592], ["Ga", 0.8255, 0.6678, 0.5898], ["Ga", 0.8265, 0.1653, 0.5869], ["N", 0.1601, 0.6604, 0.5758], ["N", 0.3291, 0.9963, 0.5754], ["N", 0.1633, 0.1628, 0.5748], ["N", 0.3257, 0.4972, 0.5753], ["N", 0.4928, 0.8314, 0.575], ["N", 0.4963, 0.3319, 0.5758], ["N", 0.6625, 0.6685, 0.5745], ["N", 0.833, 0.001, 0.5747], ["N", 0.6589, 0.1668, 0.5751], ["N", 0.8271, 0.4989, 0.5775], ["N", 0.9943, 0.8281, 0.5753], ["N", 0.9929, 0.3316, 0.5743], ["Ga", 0.1657, 0.6653, 0.535], ["Ga", 0.333, 0.9994, 0.5345], ["Ga", 0.1663, 0.1658, 0.5344], ["Ga", 0.3322, 0.5001, 0.5346], ["Ga", 0.4982, 0.8329, 0.5343], ["Ga", 0.5001, 0.3327, 0.5349], ["Ga", 0.6669, 0.6668, 0.534], ["Ga", 0.8344, 0.0006, 0.5341], ["Ga", 0.6653, 0.1672, 0.5346], ["Ga", 0.8324, 0.4996, 0.5357], ["Ga", 0.9991, 0.8324, 0.5347], ["Ga", 0.9993, 0.3338, 0.534], ["N", 0.0, 0.5, 0.5209], ["N", 0.1667, 0.8333, 0.5209], ["N", 0.0, 0.0, 0.5209], ["N", 0.1667, 0.3333, 0.5209], ["N", 0.3333, 0.6667, 0.5209], ["N", 0.3333, 0.1667, 0.5209], ["N", 0.5, 0.5, 0.5209], ["N", 0.6667, 0.8333, 0.5209], ["N", 0.5, 0.0, 0.5209], ["N", 0.6667, 0.3333, 0.5209], ["N", 0.8333, 0.6667, 0.5209], ["N", 0.8333, 0.1667, 0.5209], ["Ga", 0.0, 0.5, 0.4799], ["Ga", 0.1667, 0.8333, 0.4799], ["Ga", 0.0, 0.0, 0.4799], ["Ga", 0.1667, 0.3333, 0.4799], ["Ga", 0.3333, 0.6667, 0.4799], ["Ga", 0.3333, 0.1667, 0.4799], ["Ga", 0.5, 0.5, 0.4799], ["Ga", 0.6667, 0.8333, 0.4799], ["Ga", 0.5, 0.0, 0.4799], ["Ga", 0.6667, 0.3333, 0.4799], ["Ga", 0.8333, 0.6667, 0.4799], ["Ga", 0.8333, 0.1667, 0.4799], ["N", 0.1667, 0.6667, 0.4664], ["N", 0.3333, 1.0, 0.4664], ["N", 0.1667, 0.1667, 0.4664], ["N", 0.3333, 0.5, 0.4664], ["N", 0.5, 0.8333, 0.4664], ["N", 0.5, 0.3333, 0.4664], ["N", 0.6667, 0.6667, 0.4664], ["N", 0.8333, 1.0, 0.4664], ["N", 0.6667, 0.1667, 0.4664], ["N", 0.8333, 0.5, 0.4664], ["N", 0.0, 0.8333, 0.4664], ["N", 1.0, 0.3333, 0.4664], ["Ga", 0.1667, 0.6667, 0.4254], ["Ga", 0.3333, 1.0, 0.4254], ["Ga", 0.1667, 0.1667, 0.4254], ["Ga", 0.3333, 0.5, 0.4254], ["Ga", 0.5, 0.8333, 0.4254], ["Ga", 0.5, 0.3333, 0.4254], ["Ga", 0.6667, 0.6667, 0.4254], ["Ga", 0.8333, 1.0, 0.4254], ["Ga", 0.6667, 0.1667, 0.4254], ["Ga", 0.8333, 0.5, 0.4254], ["Ga", 0.0, 0.8333, 0.4254], ["Ga", 1.0, 0.3333, 0.4254], ["N", 0.0, 0.5, 0.4119], ["N", 0.1667, 0.8333, 0.4119], ["N", 0.0, 0.0, 0.4119], ["N", 0.1667, 0.3333, 0.4119], ["N", 0.3333, 0.6667, 0.4119], ["N", 0.3333, 0.1667, 0.4119], ["N", 0.5, 0.5, 0.4119], ["N", 0.6667, 0.8333, 0.4119], ["N", 0.5, 0.0, 0.4119], ["N", 0.6667, 0.3333, 0.4119], ["N", 0.8333, 0.6667, 0.4119], ["N", 0.8333, 0.1667, 0.4119], ["Ga", 0.0, 0.5, 0.3708], ["Ga", 0.1667, 0.8333, 0.3708], ["Ga", 0.0, 0.0, 0.3708], ["Ga", 0.1667, 0.3333, 0.3708], ["Ga", 0.3333, 0.6667, 0.3708], ["Ga", 0.3333, 0.1667, 0.3708], ["Ga", 0.5, 0.5, 0.3708], ["Ga", 0.6667, 0.8333, 0.3708], ["Ga", 0.5, 0.0, 0.3708], ["Ga", 0.6667, 0.3333, 0.3708], ["Ga", 0.8333, 0.6667, 0.3708], ["Ga", 0.8333, 0.1667, 0.3708], ["N", 0.1667, 0.6667, 0.3574], ["N", 0.3333, 1.0, 0.3574], ["N", 0.1667, 0.1667, 0.3574], ["N", 0.3333, 0.5, 0.3574], ["N", 0.5, 0.8333, 0.3574], ["N", 0.5, 0.3333, 0.3574], ["N", 0.6667, 0.6667, 0.3574], ["N", 0.8333, 1.0, 0.3574], ["N", 0.6667, 0.1667, 0.3574], ["N", 0.8333, 0.5, 0.3574], ["N", 0.0, 0.8333, 0.3574], ["N", 1.0, 0.3333, 0.3574], ["H", 0.3333, 1.0, 0.336], ["H", 0.1667, 0.1667, 0.336], ["H", 0.3333, 0.5, 0.336], ["H", 0.5, 0.8333, 0.336], ["H", 0.6667, 0.6667, 0.336], ["H", 0.6667, 0.1667, 0.336], ["H", 0.8333, 0.5, 0.336], ["H", 0.0, 0.8333, 0.336], ["H", 1.0, 0.3333, 0.336], ["Ga", 0.0015, 0.4927, 0.9977], ["Ga", 0.1716, 0.8291, 0.0019], ["Ga", 0.9989, 0.993, 0.0035], ["Ga", 0.1684, 0.3267, 0.9995], ["Ga", 0.3318, 0.6562, 0.9995], ["Ga", 0.3371, 0.1644, 0.0021], ["Ga", 0.5089, 0.4985, 0.9983], ["Ga", 0.6663, 0.8293, 0.0027], ["Ga", 0.5011, 0.9957, 0.0021], ["Ga", 0.6707, 0.3288, 0.9997], ["Ga", 0.8382, 0.6615, 0.9982], ["Ga", 0.8359, 0.1601, 0.9978], ["N", 0.1665, 0.6561, 0.0135], ["N", 0.3367, 0.9986, 0.015], ["N", 0.1677, 0.1617, 0.0144], ["N", 0.3382, 0.4929, 0.0125], ["N", 0.4959, 0.8255, 0.0143], ["N", 0.5061, 0.3322, 0.0133], ["N", 0.6727, 0.6637, 0.0133], ["N", 0.833, 0.997, 0.0145], ["N", 0.6706, 0.1634, 0.0132], ["N", 0.8366, 0.496, 0.0127], ["N", 0.0008, 0.8257, 0.014], ["N", 0.0021, 0.3279, 0.0126], ["Ga", 0.1664, 0.6641, 0.0542], ["Ga", 0.3338, 1.0, 0.0552], ["Ga", 0.1671, 0.1668, 0.0549], ["Ga", 0.3343, 0.499, 0.0538], ["Ga", 0.4987, 0.8319, 0.0549], ["Ga", 0.5015, 0.334, 0.0543], ["Ga", 0.6677, 0.6655, 0.0542], ["Ga", 0.8331, 0.0008, 0.0549], ["Ga", 0.668, 0.1669, 0.0542], ["Ga", 0.8344, 0.4999, 0.0538], ["Ga", 0.9995, 0.8313, 0.0547], ["Ga", 0.0002, 0.3329, 0.0536], ["N", 0.0, 0.5, 0.0679], ["N", 0.1667, 0.8333, 0.0679], ["N", 0.0, 0.0, 0.0679], ["N", 0.1667, 0.3333, 0.0679], ["N", 0.3333, 0.6667, 0.0679], ["N", 0.3333, 0.1667, 0.0679], ["N", 0.5, 0.5, 0.0679], ["N", 0.6667, 0.8333, 0.0679], ["N", 0.5, 0.0, 0.0679], ["N", 0.6667, 0.3333, 0.0679], ["N", 0.8333, 0.6667, 0.0679], ["N", 0.8333, 0.1667, 0.0679], ["Ga", 0.0, 0.5, 0.109], ["Ga", 0.1667, 0.8333, 0.109], ["Ga", 0.0, 0.0, 0.109], ["Ga", 0.1667, 0.3333, 0.109], ["Ga", 0.3333, 0.6667, 0.109], ["Ga", 0.3333, 0.1667, 0.109], ["Ga", 0.5, 0.5, 0.109], ["Ga", 0.6667, 0.8333, 0.109], ["Ga", 0.5, 0.0, 0.109], ["Ga", 0.6667, 0.3333, 0.109], ["Ga", 0.8333, 0.6667, 0.109], ["Ga", 0.8333, 0.1667, 0.109], ["N", 0.1667, 0.6667, 0.1225], ["N", 0.3333, 1.0, 0.1225], ["N", 0.1667, 0.1667, 0.1225], ["N", 0.3333, 0.5, 0.1225], ["N", 0.5, 0.8333, 0.1225], ["N", 0.5, 0.3333, 0.1225], ["N", 0.6667, 0.6667, 0.1225], ["N", 0.8333, 1.0, 0.1225], ["N", 0.6667, 0.1667, 0.1225], ["N", 0.8333, 0.5, 0.1225], ["N", 0.0, 0.8333, 0.1225], ["N", 1.0, 0.3333, 0.1225], ["Ga", 0.1667, 0.6667, 0.1635], ["Ga", 0.3333, 1.0, 0.1635], ["Ga", 0.1667, 0.1667, 0.1635], ["Ga", 0.3333, 0.5, 0.1635], ["Ga", 0.5, 0.8333, 0.1635], ["Ga", 0.5, 0.3333, 0.1635], ["Ga", 0.6667, 0.6667, 0.1635], ["Ga", 0.8333, 1.0, 0.1635], ["Ga", 0.6667, 0.1667, 0.1635], ["Ga", 0.8333, 0.5, 0.1635], ["Ga", 0.0, 0.8333, 0.1635], ["Ga", 1.0, 0.3333, 0.1635], ["N", 0.0, 0.5, 0.177], ["N", 0.1667, 0.8333, 0.177], ["N", 0.0, 0.0, 0.177], ["N", 0.1667, 0.3333, 0.177], ["N", 0.3333, 0.6667, 0.177], ["N", 0.3333, 0.1667, 0.177], ["N", 0.5, 0.5, 0.177], ["N", 0.6667, 0.8333, 0.177], ["N", 0.5, 0.0, 0.177], ["N", 0.6667, 0.3333, 0.177], ["N", 0.8333, 0.6667, 0.177], ["N", 0.8333, 0.1667, 0.177], ["Ga", 0.0, 0.5, 0.218], ["Ga", 0.1667, 0.8333, 0.218], ["Ga", 0.0, 0.0, 0.218], ["Ga", 0.1667, 0.3333, 0.218], ["Ga", 0.3333, 0.6667, 0.218], ["Ga", 0.3333, 0.1667, 0.218], ["Ga", 0.5, 0.5, 0.218], ["Ga", 0.6667, 0.8333, 0.218], ["Ga", 0.5, 0.0, 0.218], ["Ga", 0.6667, 0.3333, 0.218], ["Ga", 0.8333, 0.6667, 0.218], ["Ga", 0.8333, 0.1667, 0.218], ["N", 0.1667, 0.6667, 0.2315], ["N", 0.3333, 1.0, 0.2315], ["N", 0.1667, 0.1667, 0.2315], ["N", 0.3333, 0.5, 0.2315], ["N", 0.5, 0.8333, 0.2315], ["N", 0.5, 0.3333, 0.2315], ["N", 0.6667, 0.6667, 0.2315], ["N", 0.8333, 1.0, 0.2315], ["N", 0.6667, 0.1667, 0.2315], ["N", 0.8333, 0.5, 0.2315], ["N", 0.0, 0.8333, 0.2315], ["N", 1.0, 0.3333, 0.2315], ["H", 0.3333, 1.0, 0.2529], ["H", 0.1667, 0.1667, 0.2529], ["H", 0.3333, 0.5, 0.2529], ["H", 0.5, 0.8333, 0.2529], ["H", 0.6667, 0.6667, 0.2529], ["H", 0.6667, 0.1667, 0.2529], ["H", 0.8333, 0.5, 0.2529], ["H", 0.0, 0.8333, 0.2529], ["H", 1.0, 0.3333, 0.2529], ["O", 0.1489, 0.1176, 0.6757], ["Sn", 0.1528, 0.0179, 0.7619], ["O", 0.3233, 0.0826, 0.87], ["O", 0.7094, 0.6283, 0.9046], ["O", 0.518, 0.5733, 0.6809], ["O", 0.7188, 0.8334, 0.6779], ["O", 0.671, 0.1701, 0.9119], ["O", 0.6449, 0.3269, 0.6311], ["O", 0.8655, 0.184, 0.7263], ["O", 0.346, 0.6419, 0.9602], ["O", 0.1755, 0.4233, 0.7371], ["O", 0.4885, 0.6771, 0.8312], ["O", 0.8698, 0.115, 0.6709], ["Sn", 0.3438, 0.594, 0.7569], ["O", 0.773, 0.9213, 0.7884], ["Sn", 0.7634, 0.0649, 0.7595], ["O", 0.4886, 0.1562, 0.8225], ["Sn", 0.6372, 0.6823, 0.6468], ["Sn", 0.5417, 0.7402, 0.7048], ["O", 0.6584, 0.8473, 0.6249], ["O", 0.0221, 0.3821, 0.8392], ["O", 0.5174, 0.3413, 0.913], ["O", 0.6822, 0.3286, 0.9599], ["O", 0.3255, 0.1499, 0.6275], ["Sn", 0.9805, 0.3, 0.6497], ["Sn", 0.8346, 0.6654, 0.8706], ["Sn", 0.4894, 0.1612, 0.6534], ["O", 0.8386, 0.4675, 0.9102], ["O", 0.4935, 0.5189, 0.6251], ["O", 0.1789, 0.3095, 0.9609], ["O", 0.9372, 0.2343, 0.782], ["La", 0.3592, 0.4445, 0.9264], ["La", 0.2689, 0.4716, 0.8397], ["O", 0.1304, 0.1363, 0.7996], ["O", 0.6348, 0.1373, 0.6764], ["La", 0.8497, 0.5285, 0.6602], ["O", 0.6716, 0.1037, 0.7966], ["O", 0.3538, 0.8261, 0.9145], ["Sn", 0.053, 0.7551, 0.7123], ["O", 0.125, 0.2958, 0.6248], ["La", 0.8154, 0.836, 0.9325], ["O", 0.4573, 0.2766, 0.6809], ["Sn", 0.5294, 0.1609, 0.7799], ["O", 0.991, 0.987, 0.9648], ["La", 0.767, 0.0603, 0.8846], ["O", 0.9939, 0.8078, 0.6766], ["O", 0.544, 0.5102, 0.9597], ["Sn", 0.4908, 0.8242, 0.9449], ["Sn", 0.1227, 0.0134, 0.8859], ["O", 0.1811, 0.9781, 0.924], ["Sn", 0.6856, 0.4849, 0.9354], ["O", 0.814, 0.7922, 0.8406], ["Sn", 0.1288, 0.2705, 0.7658], ["O", 0.9791, 0.8613, 0.784], ["O", 0.5046, 0.9907, 0.9633], ["Sn", 0.3116, 0.8022, 0.6529], ["O", 0.5531, 0.9388, 0.8607], ["O", 0.7188, 0.4135, 0.7059], ["O", 0.8442, 0.6544, 0.9582], ["O", 0.2745, 0.2238, 0.7504], ["La", 0.9444, 0.0006, 0.6998], ["O", 0.1458, 0.6784, 0.6794], ["O", 0.6549, 0.8325, 0.9646], ["O", 0.8056, 0.1649, 0.625], ["Sn", 0.1299, 0.5168, 0.7042], ["Sn", 0.7891, 0.7857, 0.76], ["O", 0.1933, 0.8235, 0.9651], ["La", 0.0963, 0.7037, 0.9298], ["O", 0.5184, 0.6076, 0.7389], ["O", 0.878, 0.0787, 0.8385], ["O", 0.3539, 0.5612, 0.8879], ["O", 0.9382, 0.0015, 0.8979], ["O", 0.266, 0.4461, 0.7882], ["Sn", 0.6776, 0.0013, 0.6528], ["O", 0.6146, 0.1173, 0.7444], ["O", 0.7547, 0.256, 0.8532], ["Sn", 0.424, 0.7632, 0.8809], ["O", 0.6576, 0.5212, 0.849], ["Sn", 0.7492, 0.2539, 0.7092], ["O", 0.9942, 0.9691, 0.6269], ["O", 0.5715, 0.3374, 0.7662], ["O", 0.4961, 0.8461, 0.674], ["O", 0.3912, 0.7561, 0.7796], ["Sn", 0.1425, 0.9708, 0.6504], ["La", 0.4378, 0.0958, 0.9282], ["Sn", 0.8533, 0.2248, 0.8198], ["O", 0.1646, 0.8222, 0.627], ["O", 0.3651, 0.3207, 0.84], ["O", 0.9913, 0.4813, 0.9587], ["O", 0.3181, 0.9764, 0.6688], ["La", 0.3173, 0.3487, 0.6568], ["O", 0.0943, 0.987, 0.843], ["La", 0.5509, 0.2913, 0.8656], ["O", 0.3047, 0.0234, 0.7882], ["Sn", 0.9415, 0.9667, 0.816], ["O", 0.9361, 0.5779, 0.8542], ["O", 0.682, 0.6191, 0.7835], ["Sn", 0.8416, 0.3081, 0.9369], ["Sn", 0.1561, 0.1286, 0.9451], ["O", 0.9655, 0.3173, 0.902], ["O", 0.186, 0.9333, 0.7291], ["O", 0.7889, 0.656, 0.629], ["Sn", 0.6373, 0.6434, 0.8213], ["O", 0.9995, 0.0684, 0.7491], ["O", 0.8413, 0.1574, 0.9593], ["Sn", 0.2871, 0.1267, 0.8262], ["O", 0.2771, 0.7044, 0.8507], ["O", 0.5029, 0.9999, 0.6288], ["La", 0.4223, 0.8697, 0.8187], ["O", 0.3386, 0.1737, 0.9635], ["O", 0.3379, 0.6719, 0.7176], ["La", 0.5055, 0.3858, 0.725], ["O", 0.325, 0.6655, 0.6287], ["O", 0.6998, 0.8828, 0.735], ["O", 0.8751, 0.7598, 0.7265], ["O", 0.9989, 0.7947, 0.893], ["O", 0.1577, 0.4038, 0.6758], ["O", 0.2082, 0.2164, 0.907], ["O", 0.922, 0.3834, 0.6838], ["Sn", 0.9257, 0.4182, 0.8727], ["O", 0.9729, 0.4637, 0.629], ["O", 0.5977, 0.8297, 0.9098], ["O", 0.0356, 0.587, 0.7302]]}, "structure_after_r2scan": {"lattice_angstrom": [[9.567, 5.524, 0.0], [-9.567, 5.524, 0.0], [0.0, 0.0, 47.645]], "sites_fractional": [["Ga", 0.9963, 0.4973, 0.5897], ["Ga", 0.1626, 0.8304, 0.5881], ["Ga", 0.9989, 0.9995, 0.5896], ["Ga", 0.1588, 0.3298, 0.5873], ["Ga", 0.3298, 0.6666, 0.5903], ["Ga", 0.3307, 0.1665, 0.5883], ["Ga", 0.4967, 0.5029, 0.5874], ["Ga", 0.6648, 0.8395, 0.5863], ["Ga", 0.498, 0.0014, 0.5886], ["Ga", 0.6621, 0.3335, 0.5918], ["Ga", 0.8265, 0.6698, 0.5896], ["Ga", 0.8285, 0.1679, 0.5865], ["N", 0.1622, 0.6635, 0.5758], ["N", 0.3308, 0.9992, 0.5754], ["N", 0.165, 0.1654, 0.5749], ["N", 0.3275, 0.4998, 0.5755], ["N", 0.4952, 0.8344, 0.575], ["N", 0.4982, 0.335, 0.576], ["N", 0.6637, 0.6708, 0.5748], ["N", 0.8345, 0.003, 0.5748], ["N", 0.6608, 0.1692, 0.5751], ["N", 0.8287, 0.5013, 0.5774], ["N", 0.9957, 0.8302, 0.5754], ["N", 0.995, 0.334, 0.5743], ["Ga", 0.1661, 0.6658, 0.5348], ["Ga", 0.3332, 0.9999, 0.5345], ["Ga", 0.1665, 0.1662, 0.5343], ["Ga", 0.3324, 0.5004, 0.5346], ["Ga", 0.4986, 0.8333, 0.5343], ["Ga", 0.5003, 0.3333, 0.5348], ["Ga", 0.6669, 0.6672, 0.534], ["Ga", 0.8345, 0.0007, 0.5341], ["Ga", 0.6653, 0.1674, 0.5344], ["Ga", 0.8325, 0.4999, 0.5356], ["Ga", 0.9992, 0.8327, 0.5347], ["Ga", 0.9996, 0.334, 0.5339], ["N", 0.0, 0.5, 0.5209], ["N", 0.1667, 0.8333, 0.5209], ["N", 0.0, 0.0, 0.5209], ["N", 0.1667, 0.3333, 0.5209], ["N", 0.3333, 0.6667, 0.5209], ["N", 0.3333, 0.1667, 0.5209], ["N", 0.5, 0.5, 0.5209], ["N", 0.6667, 0.8333, 0.5209], ["N", 0.5, 0.0, 0.5209], ["N", 0.6667, 0.3333, 0.5209], ["N", 0.8333, 0.6667, 0.5209], ["N", 0.8333, 0.1667, 0.5209], ["Ga", 0.0, 0.5, 0.4799], ["Ga", 0.1667, 0.8333, 0.4799], ["Ga", 0.0, 0.0, 0.4799], ["Ga", 0.1667, 0.3333, 0.4799], ["Ga", 0.3333, 0.6667, 0.4799], ["Ga", 0.3333, 0.1667, 0.4799], ["Ga", 0.5, 0.5, 0.4799], ["Ga", 0.6667, 0.8333, 0.4799], ["Ga", 0.5, 0.0, 0.4799], ["Ga", 0.6667, 0.3333, 0.4799], ["Ga", 0.8333, 0.6667, 0.4799], ["Ga", 0.8333, 0.1667, 0.4799], ["N", 0.1667, 0.6667, 0.4664], ["N", 0.3333, 1.0, 0.4664], ["N", 0.1667, 0.1667, 0.4664], ["N", 0.3333, 0.5, 0.4664], ["N", 0.5, 0.8333, 0.4664], ["N", 0.5, 0.3333, 0.4664], ["N", 0.6667, 0.6667, 0.4664], ["N", 0.8333, 1.0, 0.4664], ["N", 0.6667, 0.1667, 0.4664], ["N", 0.8333, 0.5, 0.4664], ["N", 0.0, 0.8333, 0.4664], ["N", 1.0, 0.3333, 0.4664], ["Ga", 0.1667, 0.6667, 0.4254], ["Ga", 0.3333, 1.0, 0.4254], ["Ga", 0.1667, 0.1667, 0.4254], ["Ga", 0.3333, 0.5, 0.4254], ["Ga", 0.5, 0.8333, 0.4254], ["Ga", 0.5, 0.3333, 0.4254], ["Ga", 0.6667, 0.6667, 0.4254], ["Ga", 0.8333, 1.0, 0.4254], ["Ga", 0.6667, 0.1667, 0.4254], ["Ga", 0.8333, 0.5, 0.4254], ["Ga", 0.0, 0.8333, 0.4254], ["Ga", 1.0, 0.3333, 0.4254], ["N", 0.0, 0.5, 0.4119], ["N", 0.1667, 0.8333, 0.4119], ["N", 0.0, 0.0, 0.4119], ["N", 0.1667, 0.3333, 0.4119], ["N", 0.3333, 0.6667, 0.4119], ["N", 0.3333, 0.1667, 0.4119], ["N", 0.5, 0.5, 0.4119], ["N", 0.6667, 0.8333, 0.4119], ["N", 0.5, 0.0, 0.4119], ["N", 0.6667, 0.3333, 0.4119], ["N", 0.8333, 0.6667, 0.4119], ["N", 0.8333, 0.1667, 0.4119], ["Ga", 0.0, 0.5, 0.3708], ["Ga", 0.1667, 0.8333, 0.3708], ["Ga", 0.0, 0.0, 0.3708], ["Ga", 0.1667, 0.3333, 0.3708], ["Ga", 0.3333, 0.6667, 0.3708], ["Ga", 0.3333, 0.1667, 0.3708], ["Ga", 0.5, 0.5, 0.3708], ["Ga", 0.6667, 0.8333, 0.3708], ["Ga", 0.5, 0.0, 0.3708], ["Ga", 0.6667, 0.3333, 0.3708], ["Ga", 0.8333, 0.6667, 0.3708], ["Ga", 0.8333, 0.1667, 0.3708], ["N", 0.1667, 0.6667, 0.3574], ["N", 0.3333, 1.0, 0.3574], ["N", 0.1667, 0.1667, 0.3574], ["N", 0.3333, 0.5, 0.3574], ["N", 0.5, 0.8333, 0.3574], ["N", 0.5, 0.3333, 0.3574], ["N", 0.6667, 0.6667, 0.3574], ["N", 0.8333, 1.0, 0.3574], ["N", 0.6667, 0.1667, 0.3574], ["N", 0.8333, 0.5, 0.3574], ["N", 0.0, 0.8333, 0.3574], ["N", 1.0, 0.3333, 0.3574], ["H", 0.3333, 1.0, 0.336], ["H", 0.1667, 0.1667, 0.336], ["H", 0.3333, 0.5, 0.336], ["H", 0.5, 0.8333, 0.336], ["H", 0.6667, 0.6667, 0.336], ["H", 0.6667, 0.1667, 0.336], ["H", 0.8333, 0.5, 0.336], ["H", 0.0, 0.8333, 0.336], ["H", 1.0, 0.3333, 0.336], ["Ga", 0.0033, 0.4984, 0.9977], ["Ga", 0.1731, 0.8339, 0.002], ["Ga", 0.0004, 0.9981, 0.0034], ["Ga", 0.17, 0.3322, 0.9999], ["Ga", 0.3338, 0.6615, 0.9994], ["Ga", 0.3389, 0.1692, 0.0025], ["Ga", 0.51, 0.5033, 0.9984], ["Ga", 0.6676, 0.8342, 0.0027], ["Ga", 0.503, 0.0015, 0.0022], ["Ga", 0.6723, 0.3343, 0.9996], ["Ga", 0.8394, 0.6668, 0.9983], ["Ga", 0.8376, 0.1664, 0.9977], ["N", 0.1685, 0.6613, 0.0133], ["N", 0.3383, 0.003, 0.015], ["N", 0.1693, 0.1663, 0.0144], ["N", 0.3401, 0.4984, 0.0126], ["N", 0.4976, 0.8306, 0.0141], ["N", 0.508, 0.3374, 0.0133], ["N", 0.674, 0.6685, 0.0132], ["N", 0.8346, 0.0022, 0.0142], ["N", 0.6725, 0.1689, 0.0131], ["N", 0.8383, 0.5011, 0.0126], ["N", 0.0024, 0.8307, 0.0138], ["N", 0.0036, 0.3333, 0.0126], ["Ga", 0.1665, 0.6646, 0.0542], ["Ga", 0.3339, 0.0004, 0.0553], ["Ga", 0.1671, 0.1674, 0.0551], ["Ga", 0.3345, 0.4998, 0.0539], ["Ga", 0.4987, 0.8324, 0.0549], ["Ga", 0.5019, 0.3348, 0.0544], ["Ga", 0.6679, 0.6662, 0.0542], ["Ga", 0.8332, 0.0014, 0.0549], ["Ga", 0.6683, 0.1677, 0.0542], ["Ga", 0.8345, 0.5006, 0.0538], ["Ga", 0.9995, 0.8318, 0.0547], ["Ga", 0.0002, 0.3336, 0.0536], ["N", 0.0, 0.5, 0.0679], ["N", 0.1667, 0.8333, 0.0679], ["N", 0.0, 0.0, 0.0679], ["N", 0.1667, 0.3333, 0.0679], ["N", 0.3333, 0.6667, 0.0679], ["N", 0.3333, 0.1667, 0.0679], ["N", 0.5, 0.5, 0.0679], ["N", 0.6667, 0.8333, 0.0679], ["N", 0.5, 0.0, 0.0679], ["N", 0.6667, 0.3333, 0.0679], ["N", 0.8333, 0.6667, 0.0679], ["N", 0.8333, 0.1667, 0.0679], ["Ga", 0.0, 0.5, 0.109], ["Ga", 0.1667, 0.8333, 0.109], ["Ga", 0.0, 0.0, 0.109], ["Ga", 0.1667, 0.3333, 0.109], ["Ga", 0.3333, 0.6667, 0.109], ["Ga", 0.3333, 0.1667, 0.109], ["Ga", 0.5, 0.5, 0.109], ["Ga", 0.6667, 0.8333, 0.109], ["Ga", 0.5, 0.0, 0.109], ["Ga", 0.6667, 0.3333, 0.109], ["Ga", 0.8333, 0.6667, 0.109], ["Ga", 0.8333, 0.1667, 0.109], ["N", 0.1667, 0.6667, 0.1225], ["N", 0.3333, 1.0, 0.1225], ["N", 0.1667, 0.1667, 0.1225], ["N", 0.3333, 0.5, 0.1225], ["N", 0.5, 0.8333, 0.1225], ["N", 0.5, 0.3333, 0.1225], ["N", 0.6667, 0.6667, 0.1225], ["N", 0.8333, 1.0, 0.1225], ["N", 0.6667, 0.1667, 0.1225], ["N", 0.8333, 0.5, 0.1225], ["N", 0.0, 0.8333, 0.1225], ["N", 1.0, 0.3333, 0.1225], ["Ga", 0.1667, 0.6667, 0.1635], ["Ga", 0.3333, 1.0, 0.1635], ["Ga", 0.1667, 0.1667, 0.1635], ["Ga", 0.3333, 0.5, 0.1635], ["Ga", 0.5, 0.8333, 0.1635], ["Ga", 0.5, 0.3333, 0.1635], ["Ga", 0.6667, 0.6667, 0.1635], ["Ga", 0.8333, 1.0, 0.1635], ["Ga", 0.6667, 0.1667, 0.1635], ["Ga", 0.8333, 0.5, 0.1635], ["Ga", 0.0, 0.8333, 0.1635], ["Ga", 1.0, 0.3333, 0.1635], ["N", 0.0, 0.5, 0.177], ["N", 0.1667, 0.8333, 0.177], ["N", 0.0, 0.0, 0.177], ["N", 0.1667, 0.3333, 0.177], ["N", 0.3333, 0.6667, 0.177], ["N", 0.3333, 0.1667, 0.177], ["N", 0.5, 0.5, 0.177], ["N", 0.6667, 0.8333, 0.177], ["N", 0.5, 0.0, 0.177], ["N", 0.6667, 0.3333, 0.177], ["N", 0.8333, 0.6667, 0.177], ["N", 0.8333, 0.1667, 0.177], ["Ga", 0.0, 0.5, 0.218], ["Ga", 0.1667, 0.8333, 0.218], ["Ga", 0.0, 0.0, 0.218], ["Ga", 0.1667, 0.3333, 0.218], ["Ga", 0.3333, 0.6667, 0.218], ["Ga", 0.3333, 0.1667, 0.218], ["Ga", 0.5, 0.5, 0.218], ["Ga", 0.6667, 0.8333, 0.218], ["Ga", 0.5, 0.0, 0.218], ["Ga", 0.6667, 0.3333, 0.218], ["Ga", 0.8333, 0.6667, 0.218], ["Ga", 0.8333, 0.1667, 0.218], ["N", 0.1667, 0.6667, 0.2315], ["N", 0.3333, 1.0, 0.2315], ["N", 0.1667, 0.1667, 0.2315], ["N", 0.3333, 0.5, 0.2315], ["N", 0.5, 0.8333, 0.2315], ["N", 0.5, 0.3333, 0.2315], ["N", 0.6667, 0.6667, 0.2315], ["N", 0.8333, 1.0, 0.2315], ["N", 0.6667, 0.1667, 0.2315], ["N", 0.8333, 0.5, 0.2315], ["N", 0.0, 0.8333, 0.2315], ["N", 1.0, 0.3333, 0.2315], ["H", 0.3333, 1.0, 0.2529], ["H", 0.1667, 0.1667, 0.2529], ["H", 0.3333, 0.5, 0.2529], ["H", 0.5, 0.8333, 0.2529], ["H", 0.6667, 0.6667, 0.2529], ["H", 0.6667, 0.1667, 0.2529], ["H", 0.8333, 0.5, 0.2529], ["H", 0.0, 0.8333, 0.2529], ["H", 1.0, 0.3333, 0.2529], ["O", 0.155, 0.1245, 0.6759], ["Sn", 0.1681, 0.0373, 0.7615], ["O", 0.3311, 0.1006, 0.8704], ["O", 0.7155, 0.6424, 0.9042], ["O", 0.5163, 0.5796, 0.6813], ["O", 0.7253, 0.8318, 0.6791], ["O", 0.6758, 0.1858, 0.9112], ["O", 0.65, 0.3327, 0.631], ["O", 0.87, 0.1948, 0.7262], ["O", 0.351, 0.6515, 0.96], ["O", 0.1772, 0.4378, 0.7373], ["O", 0.4971, 0.6894, 0.8275], ["O", 0.8707, 0.1224, 0.6709], ["Sn", 0.348, 0.6096, 0.7565], ["O", 0.7875, 0.9434, 0.7883], ["Sn", 0.7675, 0.0803, 0.7596], ["O", 0.4985, 0.1758, 0.8232], ["Sn", 0.6393, 0.6875, 0.6473], ["Sn", 0.5483, 0.75, 0.705], ["O", 0.6642, 0.8544, 0.6255], ["O", 0.0328, 0.4051, 0.8387], ["O", 0.5202, 0.3544, 0.913], ["O", 0.6852, 0.3403, 0.9596], ["O", 0.3308, 0.1582, 0.6277], ["Sn", 0.9853, 0.3081, 0.6494], ["Sn", 0.8412, 0.6845, 0.87], ["Sn", 0.4952, 0.1724, 0.6538], ["O", 0.841, 0.4813, 0.9101], ["O", 0.4962, 0.5239, 0.6255], ["O", 0.1836, 0.3195, 0.9613], ["O", 0.9456, 0.2495, 0.7815], ["La", 0.3599, 0.4577, 0.9265], ["La", 0.2798, 0.4889, 0.8388], ["O", 0.1434, 0.1588, 0.7998], ["O", 0.6392, 0.1466, 0.6766], ["La", 0.8649, 0.5457, 0.6594], ["O", 0.6813, 0.1227, 0.7969], ["O", 0.3567, 0.8367, 0.9142], ["Sn", 0.0691, 0.773, 0.7123], ["O", 0.1314, 0.3052, 0.6251], ["La", 0.8187, 0.8495, 0.9323], ["O", 0.464, 0.2877, 0.6816], ["Sn", 0.5408, 0.1821, 0.7808], ["O", 0.9948, 0.9967, 0.9646], ["La", 0.7742, 0.0783, 0.8838], ["O", 0.0054, 0.8208, 0.6768], ["O", 0.5436, 0.518, 0.9596], ["Sn", 0.4936, 0.835, 0.9449], ["Sn", 0.1289, 0.0316, 0.8862], ["O", 0.1861, 0.9917, 0.9239], ["Sn", 0.6881, 0.4979, 0.9354], ["O", 0.8228, 0.8109, 0.8396], ["Sn", 0.1378, 0.2861, 0.7655], ["O", 0.9962, 0.8842, 0.7847], ["O", 0.5073, 0.0008, 0.9633], ["Sn", 0.3222, 0.8152, 0.6526], ["O", 0.564, 0.9486, 0.8594], ["O", 0.7293, 0.4279, 0.7057], ["O", 0.8456, 0.6654, 0.9582], ["O", 0.2868, 0.2435, 0.7501], ["La", 0.9495, 0.0108, 0.6992], ["O", 0.1567, 0.6912, 0.6789], ["O", 0.6575, 0.8416, 0.9644], ["O", 0.8112, 0.1728, 0.6246], ["Sn", 0.1366, 0.5293, 0.7036], ["Sn", 0.8119, 0.8138, 0.7601], ["O", 0.1965, 0.8333, 0.9651], ["La", 0.0961, 0.718, 0.9298], ["O", 0.5211, 0.6191, 0.7393], ["O", 0.8917, 0.1025, 0.8382], ["O", 0.3669, 0.5785, 0.8873], ["O", 0.9412, 0.0163, 0.8977], ["O", 0.2716, 0.4627, 0.7878], ["Sn", 0.6814, 0.0123, 0.652], ["O", 0.6209, 0.1357, 0.7449], ["O", 0.7651, 0.2772, 0.8524], ["Sn", 0.4324, 0.7796, 0.8809], ["O", 0.6675, 0.5403, 0.8478], ["Sn", 0.7564, 0.2662, 0.7086], ["O", 0.0013, 0.979, 0.627], ["O", 0.5854, 0.3607, 0.7678], ["O", 0.5066, 0.8573, 0.674], ["O", 0.3967, 0.777, 0.7775], ["Sn", 0.1501, 0.9804, 0.6499], ["La", 0.4439, 0.1094, 0.9285], ["Sn", 0.8658, 0.2473, 0.8193], ["O", 0.1712, 0.8307, 0.627], ["O", 0.3739, 0.3388, 0.8405], ["O", 0.996, 0.4938, 0.9586], ["O", 0.3259, 0.987, 0.6691], ["La", 0.3214, 0.3558, 0.6576], ["O", 0.1038, 0.0079, 0.8433], ["La", 0.5619, 0.3126, 0.866], ["O", 0.3175, 0.0446, 0.7884], ["Sn", 0.9543, 0.9892, 0.816], ["O", 0.9466, 0.5991, 0.8547], ["O", 0.7056, 0.6425, 0.7822], ["Sn", 0.8456, 0.3228, 0.9366], ["Sn", 0.1618, 0.1401, 0.9457], ["O", 0.9713, 0.3346, 0.9018], ["O", 0.2043, 0.9444, 0.7307], ["O", 0.7917, 0.6625, 0.6291], ["Sn", 0.6503, 0.6609, 0.8193], ["O", 0.0128, 0.0828, 0.7486], ["O", 0.8438, 0.1721, 0.9592], ["Sn", 0.2972, 0.1454, 0.8268], ["O", 0.2889, 0.7204, 0.8502], ["O", 0.5072, 0.007, 0.6287], ["La", 0.4292, 0.8836, 0.8178], ["O", 0.3421, 0.1807, 0.9639], ["O", 0.3441, 0.6848, 0.7169], ["La", 0.5218, 0.4052, 0.7254], ["O", 0.3343, 0.6783, 0.6285], ["O", 0.7074, 0.8973, 0.7356], ["O", 0.895, 0.7827, 0.7269], ["O", 0.0042, 0.8137, 0.8925], ["O", 0.1615, 0.4107, 0.6761], ["O", 0.2093, 0.2291, 0.9073], ["O", 0.9277, 0.3927, 0.6834], ["Sn", 0.9341, 0.4372, 0.8724], ["O", 0.9807, 0.472, 0.6287], ["O", 0.6044, 0.8486, 0.9097], ["O", 0.0403, 0.5991, 0.7291]]}, "definitions": "The barrier for holes is the channel's valence edge less the insulator's, and that for electrons is the insulator's conduction edge less the channel's. By our own rule, the glass's valence edge passes over one filled level for every 20 anions, which in oxides usually puts it 0.2 to 0.7 eV under the highest, and with nitrogen can put it further. Its conduction edge passes over up to as many empty levels that are spread over fewer than ten atoms.", "run_times": ["r²SCAN and HSE06 on the channel's crystal (4 atoms): 11 s on 16 vCPUs (Intel Xeon).", "melt, quench and vibrations of the glass with PET-MAD, 6 runs (114 atoms): 973 to 2,774 s each on 4 vCPUs (AMD EPYC, Intel Xeon).", "r²SCAN relaxation of the glass in the DFT code, 6 runs (114 atoms): 178 to 932 s each on 16 vCPUs (AMD EPYC, Intel Xeon).", "levels of the glass in the DFT code, once with HSE06 and twice with dielectric-dependent PBE0, 6 runs (114 atoms): 423 to 770 s each on 16 vCPUs (AMD EPYC, Intel Xeon).", "melt and quench of the insulator on the channel with PET-MAD, 10 runs (291 atoms): 539 to 1,801 s each on 16 vCPUs (AMD EPYC, Intel Xeon).", "r²SCAN relaxation of the stack in the DFT code, 10 runs (381 atoms): 445 to 989 s each on 16 vCPUs (Intel Xeon)."]}